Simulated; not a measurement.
{"formula": "BaGeO3", "space_group": "P-62m", "property": "electronic permittivity and Born charges", "method": {"name": "HSE06 perturbation theory, with the ions held, on the structure from r²SCAN", "program": "dft", "known_error": "In our tests of HSE06 on 19 crystals without moments, the electronic permittivity was typically 2% from the measured one, and at worst 35% too low."}, "notes": ["The indices and the reflectance, at normal incidence, hold well below the gap and above the vibrations, and the polarisability is by Clausius and Mossotti's relation. A single permittivity is a mean over directions, and the single index and the reflectance follow from the mean electronic permittivity. The principal indices are listed lowest first, and the birefringence is their spread.", "Tensors have x along a and y in the plane of a and b, and a Born tensor is that of the atom at its site's listed position, with a row for each direction of the field. An element's sites are numbered in the structure's order.", "The structure's stability wasn't tested in HSE06.", "The remaining notes are on the crystal's structure and ground state.", "The gap in r²SCAN is typically 20 to 30% too narrow, by our tests."], "caution": "The crystal's structure or ground state is in some doubt; see the notes after the results.", "structure": {"cell": {"a": 7.327, "c": 5.81}, "sites": [["Ba", "3f", 0.3365, 0, 0], ["Ge", "3g", 0.7412, 0, 0.5], ["O", "3g", 0.229, 0, 0.5], ["O", "6i", 0.6428, 0, 0.2316]], "relaxed_in": "r²SCAN", "starting_structure": "a calculated one from the Alexandria database"}, "values": {"electronic_permittivity": 2.88, "refractive_index": 1.7, "principal_refractive_indices": [1.665, 1.665, 1.762], "birefringence": 0.097, "reflectance_below_the_gap": 0.067, "electronic_polarisability_Å3_per_formula_unit": 8.29, "electronic_permittivity_tensor": [[2.77, 0, 0], [0, 2.77, 0], [0, 0, 3.11]], "born_charges_e": [{"site": "Ba", "mean": 2.64, "tensor": [[2.85, 0, 0], [0, 2.18, 0], [0, 0, 2.88]]}, {"site": "Ge", "mean": 3.03, "tensor": [[2.99, 0, 0], [0, 2.81, 0], [0, 0, 3.29]]}, {"site": "O1", "mean": -1.86, "tensor": [[-1.27, 0, 0], [0, -2.72, 0], [0, 0, -1.61]]}, {"site": "O2", "mean": -1.9, "tensor": [[-1.95, 0, -0.58], [0, -1.46, 0], [-0.42, 0, -2.29]]}]}, "measured": ["Measured on BaGeO3 (hexagonal): refractive index 1.678 (at 589 nm, least principal value)."], "ground_state": {"method": "r²SCAN", "program": "dft", "energy_above_hull_meV_per_atom": 77, "magnetic_order": "none"}, "notes_on_the_results": {"notes": ["The remaining notes are on the crystal's structure and ground state.", "The crystal lies 77 meV per atom above another structure of this formula, one from OQMD in space group C2/c.", "Another structure of this formula, one from the Materials Project in space group P2_12_12_1, lies 62 meV per atom below the crystal."]}, "run_times": {"this_property": ["HSE06 single point (15 atoms, 12 k-points): 12 s on 16 vCPUs (Intel Xeon).", "HSE06 DFPT permittivity and Born charges with their ground state (15 atoms, 12 k-points, further k-points of its own for the field's response): 27 s on 16 vCPUs (AMD EPYC).", "Together these used 10 vCPU-minutes."]}}